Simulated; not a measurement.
{"formula": "MnAl2Te4", "space_group": "I-42m", "property": "band gap", "method": {"name": "HSE06, without phonons or spin–orbit coupling, but for the values that name the coupling", "program": "dft", "known_error": "In our tests on eight chalcogenides of divalent manganese, HSE06 missed the measured gap by 0.3 eV on average, and was about 1 eV too narrow in the one oxide."}, "notes": ["Whether the gap is direct is judged in the zone of the magnetic cell, which is twice as large as the crystal's primitive cell and folds its bands.", "That is with the moments along c, and is only an estimate, since a magnet's band edges may be other states in the two methods.", "The remaining notes are on the crystal's structure and ground state.", "A real form can lie above another if it is made at high pressure or temperature. DFT can also misrank two forms, as r²SCAN puts rutile above anatase, and hcp Co above bcc.", "r²SCAN+rVV10 can choose the wrong magnetic order, or give one to a crystal that really has none."], "caution": "The crystal's structure or ground state is in some doubt; see the notes after the results.", "values": {"band_gap_eV": 1.98, "gap_type": "indirect", "least_direct_gap_eV": 2.18, "band_gap_with_spin_orbit_eV": 1.81}, "structure": {"cell": {"a": 5.929, "c": 12.43}, "sites": [["Mn", "2a", 0, 0, 0], ["Al", "4d", 0, 0.5, 0.25], ["Te", "8i", 0.2305, 0.2305, 0.3784]], "relaxed_in": "r²SCAN+rVV10", "starting_structure": "a calculated one from the Materials Project"}, "ground_state": {"method": "r²SCAN+rVV10", "program": "dft", "energy_above_hull_meV_per_atom": 10, "band_gap_eV": 1.4, "band_gap_with_spin_orbit_eV": 1.24, "magnetic_order": "antiferromagnetic"}, "notes_on_the_results": {"notes": ["The gap with spin–orbit coupling is HSE06's, less the 0.17 eV that the coupling takes from the gap in r²SCAN+rVV10 on this structure.", "The remaining notes are on the crystal's structure and ground state.", "The crystal lies 10 meV per atom above another structure of this formula, one built by analogy with a form of MnIn₂Te₄, in space group I-4."]}, "run_times": {"this_property": ["HSE06 single point with band energies (14 atoms, 25 k-points, bands at 7 k-points, spin-polarised): 14 min on 16 vCPUs (AMD EPYC)."]}}